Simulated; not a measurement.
{"material": "a (111) superlattice of rock-salt SrO and BaO, with 3 and 1 planes of cations in turn, stress-free", "wanted": "its energy against competing phases", "series": ["a (hkl) superlattice of rock-salt SrO and BaO, with 3 and 1 planes of cations in turn, stress-free: the layers' plane changes", "a (111) superlattice of rock-salt SrO and BaO, stress-free: the number of planes of each changes"], "method": "Plane-wave PAW DFT in VASP 6.6.1 (a patched build, r10), at 0 K and without spin, in a neutral periodic cell, Sr₁₂Ba₄O₁₆. It has a cutoff of 600 eV, mostly the GW potentials, a correction for Pulay stress, and 16 k-points, moved a quarter of a step off Γ. The learned potential PET-MAD searched for distortions from 34 shaken starts, and PBEsol relaxed its lowest minimum. Each functional relaxed the atoms and the lattice itself, and went on downhill wherever a vibration at Γ was unstable, alone or with a strain, whose stiffness was taken from the learned potential. So only distortions with this cell's period were tried. Each other phase has its own search and relaxations, in a cell and on a k-mesh of its own. HSE06's energies are for the r²SCAN+rVV10 structures, as PBEsol's on a fine k-mesh plus the hybrid's change from it on a coarse one.", "definitions": "A formula unit is that of the undoped host, SrO, with its share of any added or missing atoms. Energies have no zero-point or thermal part, and no surfaces. A cell's framework is the bonds of the cations on Sr's sites, up to 1.3 times each one's mean length. The cell counts as its phase while it keeps most of the ideal framework's bonds, gains few others, and keeps roughly its shape, so it may be tilted, distorted, or rebuilt around a dopant. Coordinations are Hoppe's effective ones. Other compounds of these elements, which weren't tried, may lie lower.", "known_errors": ["Against measurements, where the first method is judged by marks that were set beforehand.", "Whether (Be,Mg)O films grow as rock salt or as wurtzite, in r²SCAN+rVV10, PBEsol, the LDA and HSE06: it's right in 2, 2, 2 and 2 of 2 (mark 100%). That passes.", "No superlattice has a check against measurements.", "No energy of splitting has a check against measurements.", "In four cases, finer k-meshes moved these energies by up to 1.5 meV per formula unit (6% of that difference), and HSE06's by up to 4 meV (1% of that one).", "The learned potential slightly favours polar forms. Of the first 135 cells that were searched again from another seed, two ended lower, by 1 and 4 meV per formula unit. "], "a_formula_unit_could_split_into": {"rock-salt SrO": 0.75, "rock-salt BaO": 0.25}, "its energy over the compounds into which it could split, in meV per formula unit": {"r²SCAN+rVV10": 33.1, "PBEsol": 29.8, "LDA": 31.1, "HSE06": 34.8, "methods_agree_on_the_sign": "yes"}, "each_phase_in_r²SCAN+rVV10": {"rock-salt": {"space_group": "R-3m", "a_b_c_A": [5.236, 5.236, 5.236], "volume_per_formula_unit_A3": 35.89, "mean_bond_A_and_coordination": {"Sr": [2.589, 6.0], "Ba": [2.709, 6.0]}, "framework's_bonds": {"ideal": 96, "lost": 0, "new": 0}, "largest_shift_from_an_ideal_site_A": 0.15, "HSE06_gap_eV": 4.22}, "rock-salt SrO": {"space_group": "Fm-3m", "a_b_c_A": [5.142, 5.142, 5.142], "volume_per_formula_unit_A3": 33.99, "mean_bond_A_and_coordination": {"Sr": [2.571, 6.0]}, "framework's_bonds": {"ideal": 48, "lost": 0, "new": 0}, "largest_shift_from_an_ideal_site_A": 0.0, "HSE06_gap_eV": 4.81}, "rock-salt BaO": {"space_group": "Fm-3m", "a_b_c_A": [5.521, 5.521, 5.521], "volume_per_formula_unit_A3": 42.08, "mean_bond_A_and_coordination": {"Ba": [2.761, 6.0]}, "framework's_bonds": {"ideal": 48, "lost": 0, "new": 0}, "largest_shift_from_an_ideal_site_A": 0.0, "HSE06_gap_eV": 3.31}}, "run_times": ["a search with the learned potential PET-MAD, 3 runs (16 to 32 atoms): 40 to 62 s each on 16 vCPUs (AMD EPYC, Intel Xeon).", "PBEsol relaxation in VASP, 2 runs (32 atoms): 297 to 971 s each on 32 vCPUs (Intel Xeon).", "PBEsol forces on displaced atoms in VASP (32 atoms): 2,151 s on 32 vCPUs (AMD EPYC).", "r²SCAN+rVV10 relaxation in VASP (32 atoms): 1,380 s on 32 vCPUs (AMD EPYC).", "PBEsol permittivity and Born charges by perturbation theory in VASP, 2 runs (32 atoms): 2,521 to 3,576 s each on 32 vCPUs (Intel Xeon).", "r²SCAN+rVV10 forces on displaced atoms in VASP, 2 runs (32 atoms): 1,291 to 1,614 s each on 32 vCPUs (AMD EPYC).", "r²SCAN+rVV10 relaxation under constant forces in VASP (32 atoms): 1,329 s on 32 vCPUs (AMD EPYC).", "r²SCAN+rVV10 levels on a fine mesh in VASP (32 atoms): 562 s on 32 vCPUs (AMD EPYC).", "PBEsol relaxation under constant forces in VASP (32 atoms): 378 s on 32 vCPUs (Intel Xeon).", "PBEsol levels on a fine mesh in VASP, 2 runs (32 atoms): 315 to 377 s each on 32 vCPUs (AMD EPYC).", "LDA relaxation in VASP (32 atoms): 972 s on 32 vCPUs (AMD EPYC).", "LDA forces on displaced atoms in VASP (32 atoms): 1,059 s on 32 vCPUs (AMD EPYC).", "LDA permittivity and Born charges by perturbation theory in VASP (32 atoms): 2,622 s on 32 vCPUs (AMD EPYC).", "LDA relaxation under constant forces in VASP (32 atoms): 337 s on 32 vCPUs (Intel Xeon).", "LDA levels on a fine mesh in VASP (32 atoms): 551 s on 32 vCPUs (AMD EPYC).", "HSE06 single point in VASP, 3 runs (16 to 32 atoms): 338 to 892 s each on 32 vCPUs (AMD EPYC).", "dielectric-dependent hybrid single point in VASP (32 atoms): 987 s on 32 vCPUs (AMD EPYC).", "PBEsol relaxation in VASP, 4 runs (16 atoms): 122 to 214 s each on 16 vCPUs (AMD EPYC).", "PBEsol forces on displaced atoms in VASP, 2 runs (16 atoms): 356 to 486 s each on 16 vCPUs (AMD EPYC).", "r²SCAN+rVV10 relaxation in VASP, 2 runs (16 atoms): 925 to 1,218 s each on 16 vCPUs (AMD EPYC).", "PBEsol permittivity and Born charges by perturbation theory in VASP, 2 runs (16 atoms): 752 to 1,070 s each on 16 vCPUs (AMD EPYC).", "r²SCAN+rVV10 forces on displaced atoms in VASP, 3 runs (16 atoms): 663 to 1,448 s each on 16 vCPUs (AMD EPYC).", "LDA relaxation in VASP, 2 runs (16 atoms): 287 to 299 s each on 16 vCPUs (AMD EPYC).", "LDA forces on displaced atoms in VASP, 2 runs (16 atoms): 158 to 439 s each on 16 vCPUs (AMD EPYC, Intel Xeon).", "PBEsol levels on a fine mesh in VASP, 2 runs (16 atoms): 141 to 188 s each on 16 vCPUs (AMD EPYC, Intel Xeon)."]}